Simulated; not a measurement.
{"formula": "Ba2NiAgN", "space_group": "P4/mmm", "property": "orbital make-up of the electronic states", "method": {"name": "r²SCAN, with Löwdin's projections of the states", "program": "our DFT code", "known_error": "In our tests on 61 crystals, our DFT code and VASP agreed within 0.05 eV on a centre and 1 point on a share nine times in ten, but another choice of orbitals often changes a share by 10 to 60% of itself, and typically moves a centre by 0.1 eV, or by 0.3 for an early metal's d and 0.7 for a metal's p."}, "notes": ["Our DFT code projects the states on free atoms' orbitals, made orthogonal by Löwdin's method, and our own script averages over energy, so counts and shares are approximate.", "A shell's centre is the mean energy of the middle 80% of its filled states, over all its element's atoms, and its marks are the means around their 10% and 90% points. Its count includes its share of the bonds, so a formally empty shell has one too.", "What a shell has below the lowest energy that is counted, as in the 2s bands of N, O and F, is left out, so its count can be short.", "Energies are from the Fermi level, and states are counted down to −12 eV, or −17 for Ba 5p. A shell may have gaps between its marks, so its centre is a mean and needn't be a level. Weight in a distant band can pull a mark far out, and the centre too.", "Densities of states are of both spins, and are converged to about 5%, except beside narrow peaks and in dips. Those at the Fermi level are averaged over about 0.1 eV, so beside a steep edge they take in its tail.", "The rest of the states lies in shells that aren't named, such as most elements' outer s, or in no orbital, as between the atoms. Most metals' empty p shells aren't projected on, so their neighbours' counts and shares take in part of that weight.", "The empty d shell of Ba is projected on for the shares, and not for the counts.", "The d shell of Ba is wide enough to take in part of the neighbours' states, so its weight at the Fermi level can be too high.", "These states are calculated without spin–orbit coupling, which would split Ba 5p."], "values": {"filled_shells": {"Ba 5p": {"electrons_per_atom": 6.0, "centre_eV": -14.05, "lower_mark_eV": -14.9, "upper_mark_eV": -13.4}, "Ni 3d": {"electrons_per_atom": 8.6, "centre_eV": -2.27, "lower_mark_eV": -4.4, "upper_mark_eV": -1.3}, "Ag 4d": {"electrons_per_atom": 9.9, "centre_eV": -5.32, "lower_mark_eV": -5.5, "upper_mark_eV": -5.1}, "N 2p": {"electrons_per_atom": 4.5, "centre_eV": -3.83, "lower_mark_eV": -5.9, "upper_mark_eV": -1.3}}, "states_at_the_fermi_level_per_eV_per_atom": 0.43, "mean_states_per_eV_per_atom_in_ranges_from_the_fermi_level": {"−1.5 to 0 eV": 0.36, "−0.3 to 0 eV": 0.41, "0 to 0.3 eV": 0.58, "0 to 1.5 eV": 0.69}, "shares_at_the_fermi_level_percent": {"Ba 5d": 41, "Ni 3d": 24, "N 2p": 12, "Ag 4d": 1, "the rest": 22}, "states_at_the_fermi_level_per_eV_per_atom_of_its_element": {"Ba 5d": 0.44, "Ni 3d": 0.52, "Ag 4d": 0.015, "N 2p": 0.26}}, "structure": {"cell": {"a": 5.8, "c": 3.564}, "sites": [["Ba", "2e", 0, 0.5, 0.5], ["Ni", "1a", 0, 0, 0], ["Ag", "1c", 0.5, 0.5, 0], ["N", "1b", 0, 0, 0.5]], "relaxed_in": "r²SCAN", "starting_structure": "a calculated one from the Alexandria database"}, "ground_state": {"method": "r²SCAN", "program": "our DFT code", "energy_above_hull_meV_per_atom": 42, "magnetic_order": "none"}, "notes_on_the_results": {"notes": ["Within 1.5 eV of the Fermi level the density of states, per eV and atom and averaged over about 0.1 eV, is highest (0.97) at +0.50 eV. It stays above half of that from +0.08 to +1.43 eV. Within 1.5 eV of the Fermi level it is lowest (0.26) at −1.25 eV."]}, "run_times": {"this_property": ["Our DFT code, r²SCAN single point with density of states, 2 runs (5 atoms, 360 k-points, 2,592-point k-mesh for the density of states): 43 to 44 s each on 4 vCPUs (AMD EPYC).", "Of these, the runs added for the analysis of the shells (methods run: r²SCAN) used 2.9 vCPU-minutes.", "Of these, the runs added for the analysis of the Fermi level (methods run: r²SCAN) used 2.9 vCPU-minutes.", "A calculation may also rest on runs that weren't added for it."]}}